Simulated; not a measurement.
{"formula": "CoNi2Ga6", "space_group": "P-3m1", "property": "magnetic moments under pressure", "method": {"name": "r²SCAN, from cells of slightly less and more volume with the shape and atoms relaxed, at 0 K", "program": "dft", "known_error": "In our tests of r²SCAN on three strongly magnetic metals, the net moment's fall with pressure was within 12% of the measured one in two of them, but three times too small in YFe₂, and in 29 crystals whose d ln m/d ln V was 1 or more, another meta-GGA found no magnetic order in half, and typically differed by a factor of two in the rest."}, "notes": ["The remaining notes are on the crystal's structure and ground state.", "r²SCAN puts the magnetic metals Cr, Fe and Co too low in energy beside many of their compounds, so one that has been made can seem unstable, most of all where that element is among its competing phases."], "caution": "The crystal's structure or ground state is in some doubt; see the notes after the results.", "values": {"log_moment_slope_with_log_volume": 14.2, "hydrostatic_bulk_modulus_GPa": 122}, "structure": {"cell": {"a": 3.97, "c": 9.754}, "sites": [["Co", "1a", 0, 0, 0], ["Ni", "2d", "1/3", "2/3", 0.3337], ["Ga", "2c", 0, 0, 0.2474], ["Ga", "2d", "1/3", "2/3", 0.0819], ["Ga", "2d", "1/3", "2/3", 0.5834]], "relaxed_in": "r²SCAN", "starting_structure": "a calculated one from the Alexandria database"}, "ground_state": {"method": "r²SCAN", "program": "dft", "energy_above_hull_meV_per_atom": 86, "magnetic_order": "antiferromagnetic", "kind_of_order_is_decided_in_this_method": false}, "notes_on_the_results": {"notes": ["With 2% less and more volume (steps of 0.02 in ln V), and the shape and atoms relaxed, in the same magnetic order, the pressure changes by +2.55 and −2.32 GPa, which is a bulk modulus of 122 GPa. Each 1% of volume changes a by 0.33% and c by 0.34%.", "The integral of the spin density's size, which is 0.07 μB per atom, changes by −30.51% when squeezed and by +26.16% when stretched, so d ln m/d ln V is 14.17.", "The remaining notes are on the crystal's structure and ground state.", "The magnetic order is undecided, since the lowest states are too close to rank with confidence. Only some starts reach its moments, and DFT often gives such a metal moments that the real one lacks, so this one's may not be real."]}, "run_times": {"this_property": ["r²SCAN relaxation in a fixed cell, 9 runs (18 atoms, 405 k-points, spin-polarised): from 95 s to 3.3 min (both of those: 3 steps) on 16 vCPUs (Intel Xeon), summing to 22 min."]}}